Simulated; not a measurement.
{"formula": "PbAs2Se4", "space_group": "R-3m", "property": "refractive index and optical absorption", "method": {"name": "r²SCAN+rVV10 by independent particles, moved to HSE06's gap, without excitons, local fields, phonons or spin–orbit coupling", "program": "dft", "known_error": "In our tests on 54 crystals with direct gaps over 1.2 eV, it missed the refractive index measured below the gap by 3% on average, while Abbe numbers were about a quarter too high, and absorption near the edge was often only half the measured."}, "notes": ["Local fields would lower the index and the absorption most for light polarised perpendicular to its layers. In our tests on four layered semiconductors, that index less the one within the layers was 0.2 to 0.6 too high, so a large birefringence may be half the real one, and a small one many times too small or of the wrong sign. If p, d or f levels of Pb form a band edge, spin–orbit coupling mixes them, which can brighten a weak or forbidden transition, though not one that parity forbids.", "Coordinates of k are in the reciprocal axes of the conventional cell."], "caution": "Some of these results are doubtful; see the notes after them.", "structure": {"cell": {"a": 3.906, "c": 38.948}, "sites": [["Pb", "3a", 0, 0, 0], ["As", "6c", 0, 0, 0.4282], ["Se", "6c", 0, 0, 0.1301], ["Se", "6c", 0, 0, 0.2823]], "relaxed_in": "r²SCAN+rVV10", "starting_structure": "a calculated one from the Alexandria database"}, "values": {"refractive_index_at_long_wavelengths": 4.94, "electronic_permittivity": 24.4, "refractive_index_at_589_nm": 6.88, "refractive_index_at_589_nm_by_polarisation": {"across c": 7.18, "along c": 6.33}, "birefringence_at_long_wavelengths": 0.16, "birefringence_at_589_nm": 0.848, "abbe_number": null, "onset_of_direct_absorption_at_1_per_μm_eV": 1.19, "onset_above_band_gap_eV": 0.34, "onset_of_direct_absorption_at_10_per_μm_eV": 1.53, "direct_absorption_at_589_nm_per_μm": 53, "efficiency_of_an_ideal_solar_cell_0.5_μm_thick_by_direct_absorption_percent": 22.3}, "ground_state": {"method": "r²SCAN+rVV10", "program": "dft", "energy_above_hull_meV_per_atom": 70, "magnetic_order": "none"}, "notes_on_the_results": {"notes": ["Every transition is moved up by 0.23 eV, which makes the least direct gap 0.85 eV, as in HSE06. That is also its band gap.", "The transition across r²SCAN+rVV10's least direct gap, at the zone-boundary point k = (0, 0, 1.5), is weak: its Kane energy 2|p|²/m is 0.42 eV, as a mean over polarisations (0.00 across c and 1.3 along c). The first transition at that point whose mean Kane energy is 1 eV or more lies 0.84 eV higher.", "Direct absorption that is under 1 per μm, but can still matter in a thick piece, begins at the least direct gap of 0.85 eV.", "The polarisations' onsets lie close together: their spread, from where one reaches 1 per μm to where all do, is 0.05 eV.", "Up to 8 eV, the mean ε₂, smoothed by 0.1 eV, has a peak of 63 at 2.6 eV.", "Light of 589 nm lies above the direct gap, so the index there is the real part of a complex one, which we haven't tested and which can change fast with the wavelength. The mean index doesn't rise from 656 nm to 486, where it is 7.00 and 6.73, so it has no Abbe number.", "Sunlight (AM1.5G) offers 52.4 mA/cm² above the band gap of 0.85 eV, of which a film 500 nm thick on a mirror, with no reflection at its front, absorbs 43.6. With only the radiative loss of a perfect absorber with that gap, a film's efficiency would be 22.3%.", "Spin–orbit coupling, which is left out, narrows the least direct gap by 0.12 eV, and may move the onsets by as much.", "The onsets share the error of HSE06's gap. In our tests on 27 semiconductors to which it gave under 1 eV, HSE06 missed the measured gap by 0.2 eV on average.", "The remaining notes are on the crystal's structure and ground state.", "Spin–orbit coupling narrows the gap in r²SCAN+rVV10 little, if at all. In our tests on such compounds of Pb, Bi or Po, that gap was typically 20 to 30% narrower than HSE06's, which may itself be too wide."]}, "run_times": {"this_property": ["HSE06 single point with band energies (7 atoms, 100 k-points, bands at 7 k-points): 54 s on 16 vCPUs (Intel Xeon).", "r²SCAN+rVV10 single point with independent-particle optics (7 atoms, 196 k-points, 86 bands, k·p interpolation between the k-points): 28 s on 4 vCPUs (Intel Xeon).", "r²SCAN+rVV10 single point with independent-particle optics (7 atoms, 196 k-points, 1 k-point for the optics, 12 empty bands): 19 s on 4 vCPUs (Intel Xeon).", "Together these used 18 vCPU-minutes."]}}